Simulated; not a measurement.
{"series": "A molecule breaks one of a surface atom's bonds (the etchant: X₂; the proton's relay: none; the surface: Si(100)-(2×1), with one X on each dimer atom; the site: 1; the bond: to *SiX (a dimer bond); the atom's end groups: X; the atom's bonds to the solid: 3; the reacting element: Ge)", "what_changes": "the halogen X", "about": "These values are gathered from the members' own records, and the series may have further members that aren't given here. A pair of members is compared in the methods that have both. The methods disagree on it if two put it in opposite orders, each by more than any stated margin, and it's otherwise too close to tell if one is within that margin. Signs are counted likewise. A percentage is null where the mean size is within the margin. Agreement between methods doesn't show that they're right.", "quantities": [{"quantity": "the reaction energy, in eV", "methods_and_checks": [{"for": ["F"], "about": "Plane-wave PAW DFT on slabs in the DFT code, with no zero-point terms. A learned potential proposed the structures, r²SCAN+rVV10 converged them, and any other method is a single point on those. Where 17 saddles from the same search were set against experiments, mostly for small molecules on silicon and metals, r²SCAN+rVV10's energy from the gas was off by 0.38 eV on average (70% of their mean size), and too low in 16. Against seven measured activation energies of eliminations from silanes, halodisilanes and germanes in the gas, r²SCAN+rVV10 with zero-point terms was off by 0.18 eV on average (8%), and missed our mark on the changes between like reactions (0.28 eV off, or about 100% of their mean size). On those molecules ωB97M-V (7%) and CCSD(T) (5%) met our marks. The highest step of one atom's removal didn't predict the measured activation energies of eight whole etches of Si and SiO₂, and missed our mark. Three of those, all by halogens or their atoms, had a stage for which no path to a stable product was found, and the other five were off by 0.8 eV on average (about 80%). RPBE has no dispersion term, so can put a state that dispersion binds, as it does a large adsorbed molecule, far too high. The methods' agreement is therefore also counted without it."}, {"for": ["Cl"], "about": "Plane-wave PAW DFT on slabs in the DFT code, with no zero-point terms. A learned potential proposed the structures, r²SCAN+rVV10 converged them, and any other method is a single point on those. Where 17 saddles from the same search were set against experiments, mostly for small molecules on silicon and metals, r²SCAN+rVV10's energy from the gas was off by 0.38 eV on average (70% of their mean size), and too low in 16. Against seven measured activation energies of eliminations from silanes, halodisilanes and germanes in the gas, r²SCAN+rVV10 with zero-point terms was off by 0.18 eV on average (8%), and missed our mark on the changes between like reactions (0.28 eV off, or about 100% of their mean size). On those molecules ωB97M-V (7%) and CCSD(T) (5%) met our marks. The highest step of one atom's removal didn't predict the measured activation energies of eight whole etches of Si and SiO₂, and missed our mark. Three of those, all by halogens or their atoms, had a stage for which no path to a stable product was found, and the other five were off by 0.8 eV on average (about 80%). RPBE has no dispersion term, so can put a state that dispersion binds, as it does a large adsorbed molecule, far too high. The methods' agreement is therefore also counted without it. A value “on a cluster” is a hybrid's on the slab, corrected to the named method on a cluster that is cut from it, and so isn't independent of that hybrid's."}], "members": [{"member": "F", "note": "Its own record lists a doubt. A search for the etchant's first reaction there has a record of its own.", "r²SCAN+rVV10": -7.67, "HSE06-D3(BJ)": -7.36, "rev-vdW-DF2": -7.18, "RPBE": -6.45, "ωB97M-V": -7.74}]}]}